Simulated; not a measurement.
{"material": "amorphous Mg₀.₈Zn₀.₂O₀.₇₃N₀.₁₈ on GaN", "family": "amorphous insulators on GaN and silicon carbide", "design": {"channel": "GaN", "host": "Mg", "guest": "Zn", "share": 0.2, "nitrogen": 0.2}, "what": "one cell of amorphous Mg₀.₈Zn₀.₂O₀.₇₃N₀.₁₈", "formula": "Mg60Zn15N14O54", "method": "Quenched from the melt with the learned potential PET-MAD, which also gave the vibrations, and relaxed with its cell in r²SCAN (our DFT code). The gap with vibrations is from one snapshot, so its difference from the gap at rest is noisy. A gap is at Γ. It passes over one filled level for every 20 anions, and up to as many empty ones that are spread over fewer than ten atoms. The optical permittivity is from r²SCAN in VASP.", "check_against_measurements": {"summary": "Barriers for holes were compared with 18 photoemission values from three groups, mostly of simple oxides on GaN. A change of insulator within one group's values was 0.63 eV off, against 1.03 eV for predicting no change, but among the metal oxides alone it was hardly better than predicting no change. Barriers for electrons failed the same check (1.6 eV off, no better than no change), and oxynitrides, the interface's own dipole and the other properties are unchecked.", "properties": {"barrier for holes": {"bar": "missed, with an error in a change of 0.63 eV, where 0.5 was allowed and predicting no change gives 1.03", "least_change_taken_as_resolved": "0.65 eV"}}, "failed": {"barrier for electrons": "an error in a change of 1.63 eV, against a bar of 0.50 and 1.60 for predicting no change"}}, "caveats": ["The hybrid's gaps of these glasses can miss those of real films by about 2 eV either way. Silica's is 9.9 eV against a measured 8.9 (Afanas'ev and Stesmans, 2000), and MgO's barriers on GaN are 2.3 eV for holes and 0.1 for electrons, against a measured 1.2 and 2.8 (Supardan and colleagues, 2019)."], "caution": "Some of these results are doubtful; see the notes after them.", "quench_ps": 13.8, "partly_crystallised": false, "density_g_cm3": 3.251, "optical_permittivity_zz": 3.652, "gap_ev": {"r2scan": 1.791, "hse06": 2.567, "dielectric_dependent_pbe0": 3.465, "dielectric_dependent_pbe0_with_vibrations": 3.227}, "cations": {"Mg": {"anions_around": 4.133, "median_bond_angstrom": 2.023}, "Zn": {"anions_around": 3.333, "median_bond_angstrom": 1.971}}, "largest_force_left_ev_angstrom": 0.052, "structure_from_learned_potential": {"lattice_angstrom": [[12.103, 0.0, 0.0], [0.0, 12.103, 0.0], [0.0, 0.0, 12.103]], "sites_fractional": [["O", 0.6438, 0.2633, 0.91], ["N", 0.2347, 0.0504, 0.0134], ["O", 0.836, 0.8692, 0.2546], ["Mg", 0.9522, 0.7816, 0.3545], ["O", 0.2204, 0.5922, 0.248], ["O", 0.3098, 0.7956, 0.8745], ["Mg", 0.0766, 0.534, 0.261], ["Zn", 0.8241, 0.755, 0.9367], ["O", 0.5071, 0.217, 0.0872], ["O", 0.9522, 0.0639, 0.1264], ["Zn", 0.7424, 0.3401, 0.296], ["O", 0.2039, 0.1893, 0.193], ["Mg", 0.4296, 0.9579, 0.3569], ["Mg", 0.7448, 0.5225, 0.0746], ["Mg", 0.1634, 0.2813, 0.6408], ["O", 0.2888, 0.0162, 0.4237], ["O", 0.1129, 0.3864, 0.3141], ["Mg", 0.9139, 0.3739, 0.0947], ["O", 0.3767, 0.6457, 0.6455], ["Zn", 0.3584, 0.7957, 0.5153], ["Mg", 0.2391, 0.5695, 0.5451], ["Mg", 0.6937, 0.7612, 0.7314], ["Mg", 0.3938, 0.1069, 0.7407], ["O", 0.5757, 0.4809, 0.5163], ["Mg", 0.3984, 0.7849, 0.7369], ["Mg", 0.7419, 0.5472, 0.713], ["Mg", 0.2158, 0.8705, 0.3586], ["N", 0.5861, 0.3072, 0.3162], ["Mg", 0.3581, 0.5227, 0.7461], ["N", 0.5946, 0.8427, 0.1401], ["Mg", 0.4851, 0.7534, 0.2387], ["Mg", 0.7068, 0.5542, 0.4746], ["O", 0.9718, 0.6536, 0.2635], ["Zn", 0.5804, 0.6202, 0.8659], ["Zn", 0.3817, 0.3078, 0.6738], ["N", 0.4584, 0.5293, 0.8764], ["Mg", 0.2613, 0.0018, 0.5939], ["O", 0.0802, 0.5801, 0.5793], ["Mg", 0.0604, 0.5938, 0.7366], ["O", 0.6053, 0.4441, 0.1098], ["Mg", 0.3227, 0.5374, 0.133], ["N", 0.6935, 0.6427, 0.3327], ["O", 0.8692, 0.2509, 0.3504], ["Mg", 0.1513, 0.7344, 0.9109], ["Mg", 0.3939, 0.1642, 0.4939], ["O", 0.3547, 0.5089, 0.4353], ["O", 0.669, 0.4128, 0.7497], ["O", 0.808, 0.2411, 0.0979], ["O", 0.8928, 0.2415, 0.8489], ["Mg", 0.9057, 0.1606, 0.9918], ["N", 0.2382, 0.6256, 0.0149], ["O", 0.0467, 0.4715, 0.1142], ["O", 0.0595, 0.4793, 0.8539], ["Mg", 0.3753, 0.6643, 0.9392], ["O", 0.9755, 0.6838, 0.937], ["Mg", 0.9621, 0.6875, 0.1022], ["Mg", 0.8464, 0.5671, 0.3114], ["O", 0.8439, 0.0635, 0.6885], ["N", 0.0111, 0.0112, 0.8588], ["Mg", 0.6106, 0.2017, 0.4569], ["Mg", 0.3264, 0.9498, 0.9097], ["Mg", 0.7592, 0.9716, 0.371], ["O", 0.4293, 0.252, 0.8182], ["Mg", 0.2074, 0.7221, 0.1518], ["Mg", 0.7716, 0.3404, 0.858], ["Mg", 0.6613, 0.2935, 0.0648], ["Zn", 0.6049, 0.8238, 0.9838], ["Mg", 0.1131, 0.9133, 0.7511], ["O", 0.6877, 0.9042, 0.5064], ["N", 0.4775, 0.761, 0.412], ["N", 0.5611, 0.0649, 0.7252], ["Mg", 0.2722, 0.4039, 0.3311], ["Zn", 0.0335, 0.92, 0.9774], ["Mg", 0.0363, 0.3226, 0.8787], ["O", 0.4473, 0.5986, 0.2184], ["O", 0.1151, 0.9375, 0.5944], ["O", 0.4737, 0.0019, 0.9612], ["Mg", 0.848, 0.1505, 0.224], ["Mg", 0.8664, 0.1896, 0.5104], ["O", 0.9003, 0.5541, 0.7084], ["Mg", 0.4775, 0.3547, 0.1708], ["Mg", 0.9702, 0.1502, 0.7422], ["N", 0.3253, 0.8442, 0.2108], ["O", 0.5206, 0.0685, 0.4431], ["O", 0.4194, 0.0653, 0.2263], ["Zn", 0.9714, 0.4489, 0.5732], ["O", 0.3441, 0.2701, 0.3858], ["N", 0.0824, 0.8303, 0.0911], ["O", 0.7711, 0.9069, 0.9686], ["Mg", 0.3297, 0.6501, 0.3468], ["Mg", 0.0183, 0.9622, 0.4735], ["O", 0.1133, 0.7488, 0.7478], ["Mg", 0.7056, 0.1397, 0.7021], ["O", 0.7203, 0.2329, 0.5684], ["O", 0.8314, 0.443, 0.9665], ["Mg", 0.5359, 0.3779, 0.8557], ["Mg", 0.4673, 0.3798, 0.4351], ["O", 0.8288, 0.8353, 0.7273], ["N", 0.0065, 0.2881, 0.5649], ["Mg", 0.9045, 0.5513, 0.8766], ["Mg", 0.2832, 0.1383, 0.3147], ["Mg", 0.1045, 0.7627, 0.5741], ["Zn", 0.1244, 0.5254, 0.9891], ["Mg", 0.8853, 0.663, 0.5798], ["O", 0.4949, 0.2769, 0.561], ["O", 0.3178, 0.3833, 0.1675], ["Mg", 0.8305, 0.9253, 0.5907], ["Mg", 0.1022, 0.1258, 0.0945], ["O", 0.7079, 0.6641, 0.5971], ["Zn", 0.2247, 0.9261, 0.1141], ["Mg", 0.6406, 0.7617, 0.4514], ["Mg", 0.9841, 0.9263, 0.1979], ["Mg", 0.1484, 0.3382, 0.1539], ["Zn", 0.8596, 0.9559, 0.8233], ["O", 0.8781, 0.0328, 0.462], ["O", 0.4039, 0.9054, 0.6215], ["O", 0.2699, 0.4198, 0.659], ["Zn", 0.1655, 0.1021, 0.8721], ["O", 0.7367, 0.6389, 0.8476], ["Mg", 0.7367, 0.9459, 0.1312], ["O", 0.0619, 0.9041, 0.3329], ["Mg", 0.5612, 0.1465, 0.2372], ["Zn", 0.7177, 0.744, 0.2094], ["Mg", 0.5262, 0.1566, 0.9224], ["N", 0.5547, 0.7864, 0.8327], ["O", 0.943, 0.8002, 0.5136], ["O", 0.8181, 0.451, 0.2084], ["O", 0.8644, 0.5294, 0.4721], ["Zn", 0.5596, 0.9431, 0.8147], ["Mg", 0.5912, 0.535, 0.2484], ["N", 0.2258, 0.7336, 0.4608], ["O", 0.7969, 0.6758, 0.0845], ["Mg", 0.6252, 0.3574, 0.6096], ["O", 0.2626, 0.0067, 0.7732], ["Mg", 0.4548, 0.9442, 0.1193], ["Mg", 0.3428, 0.1575, 0.1016], ["O", 0.1153, 0.2217, 0.7823], ["O", 0.2966, 0.1677, 0.6198], ["Mg", 0.5512, 0.9737, 0.5753], ["Mg", 0.4706, 0.6029, 0.5178], ["O", 0.7069, 0.065, 0.2445], ["O", 0.0399, 0.2641, 0.0343], ["Zn", 0.0168, 0.3106, 0.4069]]}, "structure_after_r2scan": {"lattice_angstrom": [[12.0, 0.042, -0.081], [0.042, 12.135, -0.039], [-0.081, -0.039, 12.273]], "sites_fractional": [["O", 0.6394, 0.2681, 0.9165], ["N", 0.2381, 0.0531, 0.0132], ["O", 0.8365, 0.8699, 0.254], ["Mg", 0.9542, 0.7817, 0.3547], ["O", 0.2208, 0.5963, 0.2457], ["O", 0.3079, 0.7959, 0.8742], ["Mg", 0.078, 0.5361, 0.2575], ["Zn", 0.8189, 0.7501, 0.9447], ["O", 0.5051, 0.2186, 0.0908], ["O", 0.9501, 0.0642, 0.1253], ["Zn", 0.7425, 0.3434, 0.2936], ["O", 0.2003, 0.1889, 0.1948], ["Mg", 0.4298, 0.9587, 0.3566], ["Mg", 0.7451, 0.5225, 0.078], ["Mg", 0.1603, 0.2811, 0.6439], ["O", 0.2882, 0.0166, 0.4237], ["O", 0.113, 0.3893, 0.3103], ["Mg", 0.9147, 0.3766, 0.0957], ["O", 0.3787, 0.6447, 0.6436], ["Zn", 0.3575, 0.7948, 0.5149], ["Mg", 0.2426, 0.5701, 0.542], ["Mg", 0.6914, 0.761, 0.7338], ["Mg", 0.3961, 0.1074, 0.7408], ["O", 0.5809, 0.4781, 0.5155], ["Mg", 0.3971, 0.7857, 0.7369], ["Mg", 0.7384, 0.5458, 0.7117], ["Mg", 0.2161, 0.8691, 0.3568], ["N", 0.587, 0.3051, 0.3175], ["Mg", 0.3559, 0.5246, 0.744], ["N", 0.5936, 0.8439, 0.1391], ["Mg", 0.4803, 0.7569, 0.2358], ["Mg", 0.7086, 0.5578, 0.4749], ["O", 0.9719, 0.6549, 0.2629], ["Zn", 0.5791, 0.6239, 0.8652], ["Zn", 0.3834, 0.3063, 0.6725], ["N", 0.4573, 0.5315, 0.8734], ["Mg", 0.2633, 0.0011, 0.5933], ["O", 0.0866, 0.5797, 0.5811], ["Mg", 0.0613, 0.5874, 0.7344], ["O", 0.6049, 0.4461, 0.1157], ["Mg", 0.3208, 0.5372, 0.1338], ["N", 0.6944, 0.6448, 0.3335], ["O", 0.8713, 0.2523, 0.3481], ["Mg", 0.1471, 0.7316, 0.9106], ["Mg", 0.3932, 0.1645, 0.4947], ["O", 0.3581, 0.5081, 0.4338], ["O", 0.6695, 0.4099, 0.7498], ["O", 0.8062, 0.2455, 0.1024], ["O", 0.8876, 0.2338, 0.8529], ["Mg", 0.8989, 0.1643, 0.9981], ["N", 0.2368, 0.6257, 0.0151], ["O", 0.0482, 0.4729, 0.1124], ["O", 0.056, 0.4749, 0.8529], ["Mg", 0.373, 0.6638, 0.9398], ["O", 0.9737, 0.682, 0.9411], ["Mg", 0.962, 0.6873, 0.1041], ["Mg", 0.8485, 0.5694, 0.3149], ["O", 0.8429, 0.052, 0.6941], ["N", 0.0167, 0.9975, 0.8551], ["Mg", 0.6128, 0.2001, 0.4561], ["Mg", 0.3304, 0.9498, 0.9109], ["Mg", 0.7626, 0.9725, 0.3691], ["O", 0.4282, 0.2514, 0.8183], ["Mg", 0.2088, 0.7248, 0.15], ["Mg", 0.7687, 0.3388, 0.8615], ["Mg", 0.6584, 0.2974, 0.0678], ["Zn", 0.5985, 0.8269, 0.9838], ["Mg", 0.1236, 0.9062, 0.7511], ["O", 0.6885, 0.9054, 0.5001], ["N", 0.4746, 0.7621, 0.4085], ["N", 0.5633, 0.0636, 0.7197], ["Mg", 0.2731, 0.4022, 0.3315], ["Zn", 0.0282, 0.9144, 0.9782], ["Mg", 0.0327, 0.3182, 0.8785], ["O", 0.4461, 0.6019, 0.2163], ["O", 0.1183, 0.9336, 0.5968], ["O", 0.4791, 0.0029, 0.9629], ["Mg", 0.8471, 0.1522, 0.2245], ["Mg", 0.8721, 0.1962, 0.5052], ["O", 0.8985, 0.5579, 0.7074], ["Mg", 0.4789, 0.3554, 0.1764], ["Mg", 0.9673, 0.1338, 0.7558], ["N", 0.3248, 0.848, 0.2094], ["O", 0.5206, 0.0686, 0.4438], ["O", 0.4189, 0.0677, 0.2276], ["Zn", 0.973, 0.457, 0.5663], ["O", 0.345, 0.2688, 0.3854], ["N", 0.0798, 0.831, 0.0943], ["O", 0.7728, 0.9039, 0.9656], ["Mg", 0.331, 0.6494, 0.3469], ["Mg", 0.0203, 0.9603, 0.4758], ["O", 0.1143, 0.7422, 0.7483], ["Mg", 0.7086, 0.1359, 0.6974], ["O", 0.7245, 0.2301, 0.5675], ["O", 0.83, 0.4438, 0.9673], ["Mg", 0.5339, 0.379, 0.8536], ["Mg", 0.4701, 0.3781, 0.4355], ["O", 0.8318, 0.8228, 0.7112], ["N", 0.009, 0.2963, 0.5588], ["Mg", 0.902, 0.5518, 0.8751], ["Mg", 0.2818, 0.1374, 0.3153], ["Mg", 0.1051, 0.7577, 0.5725], ["Zn", 0.1235, 0.5237, 0.9862], ["Mg", 0.8755, 0.6819, 0.5949], ["O", 0.4967, 0.2763, 0.5606], ["O", 0.3176, 0.3826, 0.169], ["Mg", 0.8303, 0.9268, 0.5863], ["Mg", 0.1015, 0.1253, 0.0919], ["O", 0.6966, 0.665, 0.5989], ["Zn", 0.2229, 0.9294, 0.1126], ["Mg", 0.6384, 0.7642, 0.4469], ["Mg", 0.9845, 0.9275, 0.1993], ["Mg", 0.1479, 0.3384, 0.1541], ["Zn", 0.8652, 0.9377, 0.8163], ["O", 0.8797, 0.0364, 0.4642], ["O", 0.4055, 0.9032, 0.621], ["O", 0.2707, 0.4185, 0.6592], ["Zn", 0.1676, 0.0979, 0.8713], ["O", 0.737, 0.6393, 0.8451], ["Mg", 0.7383, 0.9436, 0.1301], ["O", 0.0614, 0.9064, 0.3344], ["Mg", 0.5621, 0.1475, 0.2381], ["Zn", 0.7153, 0.7444, 0.2107], ["Mg", 0.5222, 0.1611, 0.9296], ["N", 0.5541, 0.7902, 0.8331], ["O", 0.9434, 0.8031, 0.5113], ["O", 0.822, 0.4533, 0.211], ["O", 0.8664, 0.541, 0.4745], ["Zn", 0.564, 0.946, 0.8125], ["Mg", 0.5904, 0.5407, 0.2489], ["N", 0.2242, 0.7318, 0.4572], ["O", 0.795, 0.6749, 0.0875], ["Mg", 0.6287, 0.3554, 0.6092], ["O", 0.2681, 0.0055, 0.7736], ["Mg", 0.4541, 0.948, 0.1203], ["Mg", 0.3411, 0.1608, 0.1065], ["O", 0.1103, 0.2159, 0.7821], ["O", 0.2974, 0.1666, 0.62], ["Mg", 0.5517, 0.9723, 0.5729], ["Mg", 0.4756, 0.6021, 0.5202], ["O", 0.7076, 0.0645, 0.2426], ["O", 0.0377, 0.2635, 0.0337], ["Zn", 0.0195, 0.3171, 0.4047]]}, "notes_on_the_results": {"known_limit": "Against 12 measured cases on GaN and SiC, ten of this method's conduction edges were within about 0.8 eV, as often high as low. MgO's was about 3 eV too low, and that of an oxide of Al and Ti 1.5 eV too high. So a change in the barrier for electrons between insulators was no better than predicting none. "}, "run_times": ["r²SCAN and HSE06 on the channel's crystal in our DFT code (4 atoms): 11 s on 16 vCPUs (Intel Xeon).", "melt, quench and vibrations of the glass with PET-MAD, 6 runs (143 atoms): 3,394 to 4,141 s each on 4 vCPUs (AMD EPYC).", "r²SCAN relaxation of the glass in our DFT code, 6 runs (143 atoms): 198 to 308 s each on 16 vCPUs (AMD EPYC, Intel Xeon).", "levels of the glass in our DFT code, once with HSE06 and twice with dielectric-dependent PBE0, 6 runs (143 atoms): 400 to 1,102 s each on 16 vCPUs (AMD EPYC, Intel Xeon).", "melt and quench of the insulator on the channel with PET-MAD, 10 runs (327 atoms): 713 to 2,535 s each on 16 vCPUs (AMD EPYC, Intel Xeon).", "r²SCAN relaxation of the stack in our DFT code, 10 runs (417 atoms): 331 to 1,284 s each on 16 vCPUs (AMD EPYC, Intel Xeon)."]}